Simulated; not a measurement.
{"formula": "Au", "space_group": "Fm-3m", "property": "sound speeds, the Debye temperature, and rough estimates of the thermal conductivity", "method": {"name": "Christoffel's equation for sound, starting from the crystal as relaxed in BLYP", "program": "dft", "run_in": "BLYP", "by_quantity": ["Debye temperature, longitudinal speed of sound, transverse speed of sound: BLYP, from the elastic constants"], "in_general": "The elastic constants, from strained cells in the ground state's own method, give the speeds and the Debye temperature. Cahill's model gives the conductivity of a glass, and Slack's formula a rough one for the crystal, with no scattering calculated and the anharmonicity guessed from Poisson's ratio. In our test on 51 measured crystals, with r²SCAN's elastic constants, Slack's was typically off by a factor of 2.6, either way. The ground state's own program gives the stresses. Our own scripts fit the elastic constants to them, and apply the published formulas."}, "values": {"longitudinal_sound_speed_of_a_polycrystal_in_km/s": 2.58, "shear_sound_speed_of_a_polycrystal_in_km/s": 0.63, "Debye_mean_of_the_sound_speeds_in_km/s": 0.72, "highest_sound_speed_in_any_direction_in_km/s": 2.6, "lowest_sound_speed_in_any_direction_in_km/s": 0.56, "acoustic_impedance_of_a_polycrystal_in_MRayl": 43.4, "Debye_temperature_from_the_elastic_constants_in_K": 79, "least_lattice_thermal_conductivity_at_300_K_by_Cahill's_model_in_W/(m_K)": 0.29, "lattice_thermal_conductivity_at_300_K_by_Slack's_formula_in_W/(m_K)": null}, "structure": {"cell": {"a": 4.268}, "sites": [["Au", "4a", 0, 0, 0]], "relaxed_in": "BLYP", "starting_structure": "a measured one from the Crystallography Open Database"}, "notes_on_the_results": {"notes": ["Sound, from the elastic constants by the DFT code's BLYP: in a polycrystal 2.58 km/s lengthwise and 0.63 in shear, from a bulk modulus of 103 GPa, a shear modulus of 6.6 GPa and a density of 16.83 g/cm³. Its acoustic impedance is 43.4 MRayl.", "The three waves' speeds in km/s are 2.56, 0.68 and 0.68 along a. Over all directions they range from 0.56 to 2.60.", "Debye temperature: 79 K, from a mean speed of 0.72 km/s, which is over the single crystal's directions and weights the slowest waves most.", "Cahill's model gives 0.29 W/(m K) at 300 K for the conductivity that its lattice would have as a glass, which is roughly the least that it could have.", "In BLYP it is a metal, whose electrons carry and scatter heat, so Slack's estimate is left out."]}, "run_times": {"this_calculation": ["BLYP relaxation in a fixed cell for the elastic constants, 2 runs (1 atom, 27×27×27 k-mesh, 1 step): 11 s each on 4 vCPUs (Intel Xeon)."]}}